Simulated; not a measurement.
{"formula": "Y2Zr8O19", "space_group": "P-4m2", "property": "second-order optical susceptibility", "method": {"name": "r²SCAN perturbation theory to third order, for the electrons at low frequency with the ions held", "program": "The DFT code, with our own scripts for the figures over directions", "known_error": "In our tests on 17 crystals with gaps over 1.5 eV in r²SCAN, a main entry was typically 15% from the one measured with infrared light and at worst 3 times it, in NaNO₂, and small entries were far rougher."}, "notes": ["The response has local fields but no excitons, and keeps r²SCAN's own gap, which is about 2.9 eV on its k-mesh, though a mesh can miss the band edges.", "d is half of χ⁽²⁾, in Voigt's notation with x, y and z along a, b and c. Symmetry, and Kleinman's at low frequency, gives the entries that aren't listed, and all change sign in the inverted crystal.", "A powder's d is Kurtz and Perry's root mean square over orientations, which ignores phase matching. The largest d is a size, without its sign.", "Miller's ratio is the powder's d over the cube of the mean linear susceptibility.", "The remaining notes are on the crystal's structure and ground state.", "The gap in r²SCAN is typically 20 to 30% too narrow, by our tests."], "caution": "Some of these results are doubtful; see the notes after them.", "structure": {"cell": {"a": 3.623, "c": 26.03}, "sites": [["Y", "2g", 0, 0.5, 0.4415], ["Zr", "2g", 0, 0.5, 0.0488], ["Zr", "2g", 0, 0.5, 0.2454], ["Zr", "2g", 0, 0.5, 0.6555], ["Zr", "2g", 0, 0.5, 0.8532], ["O", "1a", 0, 0, 0], ["O", "1b", 0.5, 0.5, 0], ["O", "1c", 0.5, 0.5, 0.5], ["O", "2e", 0, 0, 0.1017], ["O", "2e", 0, 0, 0.2028], ["O", "2e", 0, 0, 0.3031], ["O", "2e", 0, 0, 0.4022], ["O", "2f", 0.5, 0.5, 0.0942], ["O", "2f", 0.5, 0.5, 0.1898], ["O", "2f", 0.5, 0.5, 0.287], ["O", "2f", 0.5, 0.5, 0.3855]], "relaxed_in": "r²SCAN", "starting_structure": "a calculated one from the Alexandria database"}, "values": {"powder_d_pm_per_V": 0.92, "largest_d_with_pump_and_harmonic_polarised_alike_pm_per_V": 1.26, "light_polarised_for_that_d": "at θ = 55° from z and φ = 0° from x", "d_pm_per_V": {"d31": 1.09}, "refractive_indices_for_light_polarised": {"across c": 2.25, "along c": 2.169}, "miller_ratio_pm_per_V": 0.015}, "measured": ["Measured on Zr0.8Y0.2O1.9 (alloy, Fm-3m): refractive index 1.93 (film, visible range, approximate, packing density about 0.90, transmittance and reflectance fit)."], "ground_state": {"method": "r²SCAN", "program": "dft", "energy_above_hull_meV_per_atom": 103, "magnetic_order": "none"}, "notes_on_the_results": {"notes": ["A vibration at Γ is imaginary, at 54i cm⁻¹, so in r²SCAN the crystal would distort, unless zero-point motion or heat holds it. The values are for the structure as it stands."]}, "run_times": {"this_property": ["r²SCAN DFPT Raman tensors and χ⁽²⁾ with their ground state (29 atoms, 49 k-points, further k-points of its own for the field's response): 3.2 min on 16 vCPUs (Intel Xeon)."]}}